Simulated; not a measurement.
{"formula": "Zr2Pt2AlSb", "space_group": "I-42d", "property": "Seebeck coefficient against doping and temperature", "of": {"carriers": "holes"}, "method": {"name": "Boltzmann equation at a constant relaxation time, on HSE06's bands with spin–orbit coupling, as our own script fitted them to its levels and r²SCAN's", "program": "The DFT code and BoltzTraP2 26.3.1", "known_error": "In our only tests with gaps over 1 eV in r²SCAN, on three oxides and TiCoSb, whose gaps reach 2.2 eV, it fell short of all 14 measured coefficients, typically by a third."}, "notes": ["BoltzTraP2 interpolated the bands from 110 k-points that symmetry leaves distinct, and misses further points near the edges by about 2 meV.", "In an intermetallic compound of a transition metal, HSE06 can make the gap far too wide.", "Each mass is that of one parabolic band with as many holes and the same conductivity or Seebeck coefficient.", "The values without an axis are for grains of all orientations side by side.", "While one sign of carrier conducts, the coefficient depends on how the relaxation time changes with energy, and not on its length. The second set of values has scattering in proportion to the density of states, which in doped crystals missed measurements by more, nearly always falling short, and sometimes had the wrong sign.", "The highest power factor is sought among the dopings of 10¹⁷ to 10²¹ per cm³ that give the coefficient the carriers' own sign, and leave the Fermi level within 0.5 eV of the gap.", "Doping only moves the Fermi level in the static crystal's bands, which is crude at 10²¹ per cm³. Phonon drag and polarons are left out, and whether the crystal can be so doped or so heated isn't calculated.", "The remaining notes are on the crystal's structure and ground state.", "In an intermetallic compound, boride, carbide or silicide of a transition metal, the gap in r²SCAN can be too wide as well as too narrow.", "With spin–orbit coupling a gap in r²SCAN is usually too narrow, so it needn't be nearer the real one than the gap without."], "caution": "Some of these results are doubtful; see the notes after them.", "values": {"net_doping_per_cm3": [1e+18, 1e+19, 1e+20, 1e+21], "seebeck_coefficient_microvolt_per_K": {"300 K": [609, 411, 219, 66], "600 K": [694, 495, 299, 120], "900 K": [716, 545, 348, 161]}, "seebeck_coefficient_with_scattering_by_density_of_states_microvolt_per_K": {"300 K": [556, 360, 173, 16], "600 K": [636, 438, 241, 57], "900 K": [639, 485, 288, 98]}, "seebeck_coefficient_by_axis_microvolt_per_K": {"a": {"300 K": [612, 415, 222, 71], "600 K": [698, 500, 303, 124], "900 K": [722, 549, 352, 164]}, "c": {"300 K": [600, 403, 211, 53], "600 K": [680, 482, 285, 104], "900 K": [695, 532, 335, 148]}}, "conductivity_over_relaxation_time_1e18_per_ohm_m_s": {"300 K": [0.017, 0.17, 1.7, 15], "600 K": [0.015, 0.15, 1.4, 12], "900 K": [0.012, 0.11, 1.1, 9.4]}, "conductivity_over_relaxation_time_by_axis_1e18_per_ohm_m_s": {"a": {"300 K": [0.019, 0.19, 1.9, 17], "600 K": [0.017, 0.17, 1.6, 14], "900 K": [0.013, 0.13, 1.3, 11]}, "c": {"300 K": [0.014, 0.14, 1.4, 11], "600 K": [0.011, 0.11, 1.1, 8.0], "900 K": [0.0081, 0.078, 0.77, 6.1]}}, "undoped_seebeck_coefficient_microvolt_per_K": {"900 K": -349}, "undoped_seebeck_coefficient_with_scattering_by_density_of_states_microvolt_per_K": {"900 K": -496}, "undoped_seebeck_coefficient_by_axis_microvolt_per_K": {"a": {"900 K": -317}, "c": {"900 K": -432}}, "undoped_conductivity_over_relaxation_time_1e18_per_ohm_m_s": {"900 K": 0.003}, "undoped_conductivity_over_relaxation_time_by_axis_1e18_per_ohm_m_s": {"a": {"900 K": 0.0033}, "c": {"900 K": 0.0025}}, "undoped_carriers_of_each_sign_per_cm3": {"900 K": 8.2e+16}, "fermi_level_below_the_valence_band_top_eV": {"300 K": [-0.12, -0.06, 0.01, 0.14], "600 K": [-0.29, -0.18, -0.05, 0.11], "900 K": [-0.5, -0.32, -0.14, 0.06]}, "conductivity_mass_in_electron_masses": {"300 K": [1.6, 1.6, 1.6, 1.9], "600 K": [1.9, 1.9, 1.9, 2.4], "900 K": [2.5, 2.5, 2.5, 3.0]}, "seebeck_mass_in_electron_masses": {"300 K": [2.5, 2.5, 2.4, 2.3], "600 K": [2.4, 2.4, 2.3, 2.3], "900 K": [2.3, 2.3, 2.3, 2.2]}, "highest_power_factor_over_relaxation_time_1e10_W_per_m_K2_s": {"300 K": 9.5, "600 K": 19, "900 K": 24}, "doping_at_that_power_factor_per_cm3": {"300 K": 3e+20, "600 K": 5e+20, "900 K": 8e+20}, "seebeck_coefficient_at_that_power_factor_microvolt_per_K": {"300 K": 149, "600 K": 169, "900 K": 181}, "gap_of_these_bands_eV": 1.33}, "structure": {"cell": {"a": 6.3, "c": 12.602}, "sites": [["Zr", "8c", 0, 0, 0.2459], ["Pt", "8d", 0.2382, 0.25, 0.125], ["Al", "4a", 0, 0, 0], ["Sb", "4b", 0, 0, 0.5]], "relaxed_in": "r²SCAN", "starting_structure": "a calculated one from the Open Quantum Materials Database"}, "ground_state": {"method": "r²SCAN", "program": "dft", "energy_above_hull_meV_per_atom": 0, "magnetic_order": "none"}, "notes_on_the_results": {"notes": ["The bands are r²SCAN's, corrected by a fit to HSE06's own levels at 35 k-points. Near the edges the fit misses a point that is left out of it by about 3 meV, on average.", "The bands have a gap of 1.33 eV, against a gap of 1.11 eV in r²SCAN with spin–orbit coupling.", "Within 0.3 eV of their top, the valence bands have maxima at Γ (one valley, shared by 2 bands) and at the zone-boundary point k = (0, 0, 1) (one valley, in one spin–orbit branch, 0.22 eV lower). Here k is in the reciprocal axes of the conventional cell. Valleys with a barrier of under 15 meV between them count as one. Where the coupling parts the spins, a valley that is named for a point may lie beside it.", "The undoped crystal's own electrons and holes change the coefficient by 10 μV/K or more up to 10¹⁸ per cm³ at 900 K, and the second set's often at heavier doping and lower temperature too. Those values hang on the gap, and on giving electrons and holes the same relaxation time.", "The undoped values hang on the gap, and the coefficient above all on the assumption that electrons and holes have the same relaxation time. At 900 K they hold only for a perfect crystal, since a real one's defects can outnumber so few carriers. At 300 and 600 K the gap is too wide for the sums to give them."]}, "run_times": {"this_property": ["r²SCAN+SOC single point with band energies, 4 runs (12 atoms, 36 k-points): from 7 s (bands at 9 k-points) to 73 s (bands at 73 k-points) on 16 vCPUs, summing to 1.9 min.", "r²SCAN+SOC single point with band energies (12 atoms, 36 k-points, bands at 5 k-points): 26 s on 4 vCPUs (Intel Xeon).", "Gaussian-process model of a hybrid's correction to the bands, 3 runs: 1 to 2 s each on 4 vCPUs (AMD EPYC), summing to 5 s.", "HSE06+SOC single point with band energies, 2 runs (12 atoms, 16 k-points, light settings): 99 s (bands at 12 k-points) and 2.1 min (bands at 18 k-points) on 16 vCPUs (AMD EPYC).", "BoltzTraP2, band interpolation and Boltzmann transport (12 atoms, 28 bands, 110 irreducible k-points): 7 s on 4 vCPUs (AMD EPYC).", "BoltzTraP2, band interpolation and search for valleys (12 atoms, 28 bands, 110 irreducible k-points): 3 s on 4 vCPUs (AMD EPYC).", "Together these used 93 vCPU-minutes."]}}